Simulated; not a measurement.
{"formula": "ScIn(AsO4)2", "space_group": "I-4m2", "property": "refractive index and optical absorption", "method": {"name": "r²SCAN by independent particles, moved to HSE06's gap, without excitons, local fields, phonons or spin–orbit coupling", "program": "dft", "known_error": "In our tests on 54 crystals with direct gaps over 1.2 eV, it missed the refractive index measured below the gap by 3% on average, while Abbe numbers were about a quarter too high, and absorption near the edge was often only half the measured."}, "notes": ["Local fields, which are strong in a molecule or a molecular ion, would lower the index most along its bonds, and can halve the birefringence.", "The remaining notes are on the crystal's structure and ground state.", "The gap in r²SCAN is typically 20 to 30% too narrow, by our tests."], "structure": {"cell": {"a": 6.783, "c": 6.158}, "sites": [["Sc", "2a", 0, 0, 0], ["In", "2c", 0, 0.5, 0.25], ["As", "2b", 0, 0, 0.5], ["As", "2d", 0, 0.5, 0.75], ["O", "8i", 0.1831, 0, 0.6855], ["O", "8i", 0.3123, 0, 0.0701]], "relaxed_in": "r²SCAN", "starting_structure": "a calculated one from the Alexandria database"}, "values": {"refractive_index_at_long_wavelengths": 1.88, "electronic_permittivity": 3.53, "refractive_index_at_589_nm": 1.91, "refractive_index_at_589_nm_by_polarisation": {"across c": 1.87, "along c": 1.99}, "birefringence_at_long_wavelengths": 0.115, "birefringence_at_589_nm": 0.12, "abbe_number": 44, "onset_of_direct_absorption_at_1_per_μm_eV": 5.41, "onset_above_band_gap_eV": 0.55, "onset_of_direct_absorption_at_10_per_μm_eV": 6.04, "direct_absorption_at_589_nm_per_μm": 0, "efficiency_of_an_ideal_solar_cell_0.5_μm_thick_by_direct_absorption_percent": 0.0}, "ground_state": {"method": "r²SCAN", "program": "dft", "energy_above_hull_meV_per_atom": 15, "magnetic_order": "none"}, "notes_on_the_results": {"notes": ["Every transition is moved up by 1.18 eV, which makes the least direct gap 4.86 eV, as in HSE06. That is also its band gap.", "The transition across r²SCAN's least direct gap, at Γ, is forbidden or nearly so: its Kane energy 2|p|²/m is under 0.01 eV. The first transition at that point whose mean Kane energy is 1 eV or more lies 0.55 eV higher.", "Direct absorption that is under 1 per μm, but can still matter in a thick piece, begins at the least direct gap of 4.86 eV.", "The polarisations' onsets lie close together: their spread, from where one reaches 1 per μm to where all do, is 0.02 eV.", "Up to 12 eV, the mean ε₂, smoothed, has peaks of 4.9 at 7.8 eV, 4.4 at 8.4 eV and 3.7 at 10.9 eV.", "The onsets share the error of HSE06's gap. In our tests on crystals other than halides to which it gave 4 to 6 eV, HSE06 missed 14 measured band gaps by 0.4 eV on average, nearly always too narrow, and 28 edges of absorption by as much, either way."]}, "run_times": {"this_property": ["HSE06 single point with band energies (12 atoms, 32 k-points, bands at 1 k-point): 12 s on 16 vCPUs (AMD EPYC).", "r²SCAN single point with independent-particle optics, 2 runs (12 atoms, 5×5×5 k-mesh): 11 s (1 k-point for the optics, 25 empty bands) and 78 s (38 empty bands) on 4 vCPUs (AMD EPYC).", "Together these used 9.1 vCPU-minutes."]}}